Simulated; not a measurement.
{"formula": "VO2", "space_group": "Pbca", "property": "orbital make-up of the electronic states", "method": {"name": "r²SCAN+U (U = 1 eV on V), with Löwdin's projections of the states", "program": "our DFT code", "known_error": "In our tests on eleven compounds of Cr to Ni, VASP's U, which acts on other orbitals than our DFT code's, gave the d states 1 to 9 points more of the valence edge, in one made the lowest empty state another band's, and moved the d states' centre up by up to 0.4 eV and the anion's p down by up to 0.6 in the five where those were compared, while another choice of orbitals often changes a share by 10 to 60% of itself."}, "notes": ["Our DFT code projects the states on free atoms' orbitals, made orthogonal by Löwdin's method, and our own script averages over energy, so counts and shares are approximate.", "A shell's centre is the mean energy of the middle 80% of its filled states, over all its element's atoms, and its marks are the means around their 10% and 90% points. Its count includes its share of the bonds, so a formally empty shell has one too.", "What a shell has below the lowest energy that is counted, as in the 2s bands of N, O and F, is left out, so its count can be short.", "Energies are from the valence-band top, and states are counted down to −12 eV. A shell may have gaps between its marks, so its centre is a mean and needn't be a level. Weight in a distant band can pull a mark far out, and the centre too.", "The U lowers the filled states of the shell that it acts on and raises the empty ones, so these figures depend on its size.", "The shares of the highest filled and the lowest empty state are means over any states that are degenerate with them. Those within 0.3 eV can differ, since a flatter band nearby can outweigh that state.", "The rest of the states lies in shells that aren't named, such as most elements' outer s, or in no orbital, as between the atoms. Most metals' empty p shells aren't projected on, so their neighbours' counts and shares take in part of that weight.", "The remaining notes are on the crystal's structure and ground state.", "A real form can lie above another if it is made at high pressure or temperature. DFT can also misrank two forms, as r²SCAN puts rutile above anatase, and hcp Co above bcc.", "r²SCAN+U can choose the wrong magnetic order, or give one to a crystal that really has none.", "A U can give moments to a compound with one d electron that really has none, as it does the metal SrVO₃, and VO₂, whose ions really pair."], "caution": "The crystal's structure or ground state is in some doubt; see the notes after the results.", "values": {"filled_shells": {"V 3d": {"electrons_per_atom": 2.9, "centre_eV": -3.85, "lower_mark_eV": -6.4, "upper_mark_eV": -0.5}, "O 2p": {"electrons_per_atom": 4.9, "centre_eV": -4.28, "lower_mark_eV": -6.4, "upper_mark_eV": -2.3}}, "shares_within_0.3_eV_of_the_valence_band_top_percent": {"V 3d": 74, "O 2p": 24, "the rest": 2}, "shares_within_0.3_eV_of_the_conduction_band_bottom_percent": {"V 3d": 78, "O 2p": 21, "the rest": 1}, "shares_of_the_highest_filled_state_percent": {"V 3d": 65, "O 2p": 32, "the rest": 2}, "shares_of_the_lowest_empty_state_percent": {"V 3d": 77, "O 2p": 22, "the rest": 1}, "other_spins_edge_below_the_valence_band_top_eV": 1.74, "other_spins_edge_above_the_conduction_band_bottom_eV": 0.96, "top_and_bottom_have_opposite_spins": false}, "structure": {"cell": {"a": 5.109, "b": 9.061, "c": 5.32}, "sites": [["V", "8c", 0.1469, 0.129, 0.0916], ["O", "8c", 0.0299, 0.7267, 0.1196], ["O", "8c", 0.1925, 0.5071, 0.3641]], "relaxed_in": "r²SCAN+U (U = 1 eV on V)", "starting_structure": "a calculated one from the Materials Project"}, "ground_state": {"method": "r²SCAN+U", "program": "our DFT code", "energy_above_hull_meV_per_atom": 6, "magnetic_order": "ferromagnetic"}, "notes_on_the_results": {"notes": ["The remaining notes are on the crystal's structure and ground state.", "The crystal lies 6 meV per atom above another structure of this formula, one from our own calculations in space group P2_1/c.", "The gap depends on the magnetic order: on the k-points of the final runs in r²SCAN+U, an order with opposed spins at +15.6 meV per V has a gap about 0.6 eV wider than the given order's.", "The electrons with a U may settle in several states, and this is the lowest that a search found in this cell."]}, "run_times": {"this_property": ["Our DFT code, r²SCAN+U single point with density of states (24 atoms, 144 k-points, 726-point k-mesh for the density of states, spin-polarised): 77 s on 16 vCPUs (AMD EPYC)."]}}